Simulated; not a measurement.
{"formula": "CrRhO4", "space_group": "P2_1/c", "property": "band gap", "method": {"name": "HSE06, without phonons or spin–orbit coupling", "program": "dft", "known_error": "In our tests HSE06 and r²SCAN disagreed on which magnets are half-metals, as on Co₂MnSi and Co₂FeSi, and we have no test of one spin's gap against measurement."}, "notes": ["HSE06 exaggerates a metal's splitting of the spins, and can make a half-metal of one that really has no such gap, or no moments.", "The calculation keeps the crystal's symmetry, so it could miss a gap that needs orbitals or charges to order, or atoms to pair.", "Spin–orbit coupling, which is left out, can open a gap in a partly filled 4d or 5d shell.", "An atomic sphere holds only a third to three quarters of a 4d or 5d ion's spin.", "The remaining notes are on the crystal's structure and ground state.", "r²SCAN+U can choose the wrong magnetic order, or give one to a crystal that really has none."], "caution": "The crystal's structure or ground state is in some doubt; see the notes after the results.", "values": {"band_gap_eV": 0.0, "gap_of_one_spin_eV": 3.15, "sizes_of_the_largest_moments_within_atomic_spheres_μB": {"Cr": 1.94, "Rh": 0.48, "O": 0.19}}, "structure": {"cell": {"a": 5.373, "b": 4.475, "c": 5.369, "beta": 111.99}, "sites": [["Cr", "2a", 0, 0, 0], ["Rh", "2d", 0.5, 0, 0.5], ["O", "4e", 0.145, 0.1978, 0.343], ["O", "4e", 0.3421, 0.6889, 0.6442]], "relaxed_in": "r²SCAN+U (U = 1 eV on Cr)", "starting_structure": "a calculated one from the Alexandria database"}, "ground_state": {"method": "r²SCAN+U", "program": "dft", "energy_above_hull_meV_per_atom": 0, "band_gap_eV": 0.0, "magnetic_order": "ferrimagnetic"}, "notes_on_the_results": {"notes": ["It is a half-metal in HSE06: the minority spin has a gap of 3.15 eV, with the Fermi level about 1.0 eV above the gap's lower edge.", "In r²SCAN+U it isn't a half-metal.", "The remaining notes are on the crystal's structure and ground state.", "The crystal comes out as a metal with its U, which suits insulators: a U favours moments, and an order of charges or orbitals that would open a gap can be missed.", "The ground state leaves out spin–orbit coupling, which is strong on Rh, and can change or remove the moments, and with them the order and any gap."]}, "run_times": {"this_property": ["HSE06 single point with band energies, 2 runs (12 atoms, 126 k-points, bands at 9 k-points, spin-polarised): 74 s to 2.5 min each on 16 vCPUs (Intel Xeon).", "PBEsol+U single point, 6 runs (12 atoms, 24 k-points, spin-polarised): 7 to 9 s each on 4 vCPUs (Intel Xeon), summing to 47 s.", "PBEsol+U search for the lowest filling of the orbitals (12 atoms, 24 k-points, spin-polarised, light settings): 14 s on 4 vCPUs (Intel Xeon).", "Together these used 63 vCPU-minutes."]}}